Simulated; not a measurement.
{"formula": "Ta3W2Mo", "space_group": "Cmmm", "property": "optical response and colour of a metal", "method": {"name": "r²SCAN", "program": "dft", "known_error": "In our tests on 21 metals, its reflectance near 633 nm missed the measured one by 4 percentage points in the median, but by 19 to 28 in copper, TiN and AuAl₂, and in an earlier test by 38 in VN."}, "notes": ["The spectrum is that of independent particles, without local fields or spin–orbit coupling. The free electrons' damping isn't calculated, but taken as 0.1 eV. The transitions between bands are smeared by 0.1 eV, and their lifetimes, which would smooth peaks and dips, are left out.", "A reflectance is a flat surface's at normal incidence, and the colour is that of its mirror reflection in daylight. They and ε are means over polarisations. The film is free-standing and has that mean ε, and the sunlight is AM1.5G. The sphere is far smaller than the wavelength, and a value for a range is a mean over photon energy.", "The lowest plasmon is taken as the first energy at which ε₁ rises through zero with an ε₂ under 2, or under 5 if that zero is sharp. The strongest peak of energy loss can lie far higher. Over 8 eV ε₁ often grazes zero, so the plasmon can be many eV wide, and another zero could have counted. Its energy hasn't been tested against measurement."], "values": {"unscreened_plasma_energy_of_free_electrons_eV": 7.48, "least_unscreened_plasma_energy_over_polarisations_eV": 7.18, "polarisation_of_plasmon_and_onset": "none, as they are those of the mean ε", "lowest_plasmon_eV": 15.05, "interband_onset_eV": null, "reflectance_percent": {"450 nm": 49, "550 nm": 48, "633 nm": 54, "650 nm": 56}, "permittivity_at_633_nm": {"ε1": -3.1, "ε2": 15}, "interband_ε2": {"0.5 eV": 31, "0.75 eV": 25, "1 eV": 24, "1.25 eV": 23, "1.5 eV": 24, "2 eV": 15, "3 eV": 18, "5 eV": 21}, "plasmonic_quality_−ε1/ε2_at_633_nm": 0.21, "colour_CIELAB": {"L*": 75, "a*": 4, "b*": 0, "C*": 4}, "sunlight_absorbed_by_an_opaque_piece_percent": 35, "daylight_through_a_10_nm_film_percent": 28, "width_of_hyperbolic_range_eV": 0.0, "absorption_of_a_small_sphere_in_water_um2_per_um3": {"400 to 700 nm": 14, "700 to 1350 nm": 4.3}, "mean_interband_ε2_from_800_to_2500_nm": 25}, "structure": {"cell": {"a": 4.566, "b": 13.696, "c": 6.421}, "sites": [["Ta", "4k", 0, 0, 0.2504], ["Ta", "8n", 0, 0.333, 0.251], ["W", "2b", 0.5, 0, 0], ["W", "2c", 0.5, 0, 0.5], ["W", "4i", 0, 0.1668, 0], ["Mo", "4j", 0, 0.1661, 0.5]], "relaxed_in": "r²SCAN", "starting_structure": "a calculated one from the Alexandria database"}, "ground_state": {"method": "r²SCAN", "program": "dft", "energy_above_hull_meV_per_atom": 11, "magnetic_order": "none"}, "notes_on_the_results": {"notes": ["The free electrons' plasma energy is 7.48 eV (7.5 along a, 7.2 along b and 7.8 along c). The mean ε₁ first rises through zero at 2.15 eV, but with an ε₂ of 15 that is too damped to count as a plasmon. The lowest zero that is sharp, or has little loss, is the plasmon at 15.05 eV.", "Up to 8 eV, the mean ε₂ of the transitions between bands has a local peak of 21 at 5.0 eV. It is already over 1 at 0.3 eV, the lowest energy that is looked at, so no onset is given. A clear window, in which it stays under 1 just above the plasmon, is looked for only where the plasmon lies under 5 eV.", "At 633 nm, depending on the polarisation, it reflects 53% along a, 53% along b and 55% along c, a contrast of 3 points by the unrounded values.", "The absorption of a small sphere of it in water has no strong, clear peak between 0.5 and 5 eV. The sphere's plasmon needs ε₁ near −3.5 and a small ε₂.", "From 2.12 eV to 2.20 eV, ε₁ is negative for one polarisation and positive for another. But to count as hyperbolic it has to be larger in size than ε₂ in both, and no such range is 0.05 eV wide. Within that stretch it comes nearest at 2.16 eV, where ε is 0.58 + 16i along a, 0.52 + 16i along b and −0.55 + 15i along c."]}, "run_times": {"this_property": ["r²SCAN single point with independent-particle optics (12 atoms, 320 k-points, 80-point k-mesh for the optics, 204 bands, k·p interpolation between the k-points): 2.9 min on 4 vCPUs (AMD EPYC)."]}}